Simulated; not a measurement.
{"formula": "Ba2Ag5Au3", "space_group": "Ibam", "property": "electric field gradients and quadrupole couplings", "method": {"name": "r²SCAN", "program": "dft", "known_error": "These runs use's own PAW data, which differ from the ground state's."}, "notes": ["The gradients are for atoms at rest. Vzz is the tensor's principal value of largest size. A coupling is the size of eQVzz/h, for the isotope's tabulated quadrupole moment Q (Stone, IAEA, INDC(NDS)-0833, 2021). A site's number counts its element's sites in the structure's order.", "Spin–orbit coupling is left out, which can move the gradients at and beside Au. In our tests it moved some heavy elements' by next to nothing, and Bi's in Bi₂Se₃ by over half."], "caution": "Some of these results are doubtful; see the notes after them.", "structure": {"cell": {"a": 11.384, "b": 13.556, "c": 6.349}, "sites": [["Ba", "8j", 0.2261, 0.3742, 0], ["Ag", "4a", 0, 0, 0.25], ["Ag", "8g", 0, 0.2091, 0.25], ["Ag", "8j", 0.0991, 0.6459, 0], ["Au", "4b", 0.5, 0, 0.25], ["Au", "8j", 0.1643, 0.1099, 0]], "relaxed_in": "r²SCAN", "starting_structure": "a calculated one from the Alexandria database"}, "values": {"sites": {"Ba": {"Vzz_1e21_V_per_m2": 2.18, "asymmetry": 0.26, "isotope": "137Ba", "quadrupole_coupling_size_MHz": 12.4, "highest_NQR_line_MHz": 6.28}, "Ag1": {"Vzz_1e21_V_per_m2": 3.39, "asymmetry": 0.25}, "Ag2": {"Vzz_1e21_V_per_m2": 5.92, "asymmetry": 0.05}, "Ag3": {"Vzz_1e21_V_per_m2": 5.36, "asymmetry": 0.82}, "Au1": {"Vzz_1e21_V_per_m2": 21.0, "asymmetry": 0.34, "Vzz_axis": "along a", "isotope": "197Au", "quadrupole_coupling_size_MHz": 278, "highest_NQR_line_MHz": 141}, "Au2": {"Vzz_1e21_V_per_m2": -24.2, "asymmetry": 0.08, "Vzz_axis": "towards a neighbouring Ag", "isotope": "197Au", "quadrupole_coupling_size_MHz": 320, "highest_NQR_line_MHz": 160}}}, "ground_state": {"method": "r²SCAN", "program": "dft", "energy_above_hull_meV_per_atom": 59, "magnetic_order": "none"}, "notes_on_the_results": {"notes": ["By Löwdin's projections in the DFT code, Au1's d orbitals hold 9.78 electrons, and dxy + dx²−y² − (dxz + dyz)/2 − dz² is 0.00, with z along the axis of Vzz; Au2's d orbitals hold 9.77 electrons, and dxy + dx²−y² − (dxz + dyz)/2 − dz² is 0.00, with z along the axis of Vzz. These counts move charge from anions to cations, so they compare only between sites with like neighbours, and to about 0.03 electron. A positive imbalance makes Vzz more positive, but uneven p orbitals, which aren't counted, often outweigh it.", "The gradient at Au1 and Au2 is less sure than the known error says. Those of linear gold(I) were 11 to 38% too small, and those of square-planar gold(III) up to 1.9 mm/s off, most of all where the measured one is near zero.", "At Ba, Ag1, Ag2 and Ag3, a coarser mesh of k-points may change the gradient by up to a quarter, or by 0.04 × 10²¹ V/m² where it is small.", "Where the asymmetry is near 1, Vzz's sign and axis say little."]}, "run_times": {"this_property": ["r²SCAN single point with electric field gradients (20 atoms, 432 k-points): 99 s on 16 vCPUs (Intel Xeon).", "r²SCAN single point with electric field gradients on a coarser k-mesh as a check (20 atoms, 256 k-points): 86 s on 4 vCPUs (Intel Xeon).", "r²SCAN single point (20 atoms, 256 k-points): 28 s on 16 vCPUs (AMD EPYC).", "Together these used 40 vCPU-minutes."]}}